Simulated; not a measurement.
{"material": "amorphous La₅₆Al₄₄ oxide", "nominal_atomic_percent": {"Al": 17.6, "La": 22.4, "O": 60.0}, "how_its_cells_were_made": "The learned potential PET-MAD-S 1.6 cooled 6 melts of about 100 atoms (starting temperature 3500 to 4000 K) at 77 to 88 K/ps, with its pressure corrected to DFT's, to 45% of their starting temperature, and then to 300 K in a few ps. VASP, in r²SCAN+rVV10 without spin, then relaxed each glass's atoms and volume at 0 K. Springs kept the hot anions from pairing. So fast a quench leaves more disorder than a real glass has, and the composition may really crystallise or unmix.", "cell": "Number 6 of 6. One cell's values scatter about the glass's.", "atoms_in_the_cell": {"Al": 18, "La": 22, "O": 60}, "structure": {"method": "A learned potential's quench, last relaxed in r²SCAN+rVV10 by our DFT code.", "cubic_cell_side_angstrom": 11.263, "positions_angstrom": {"Al": [[2.49, 2.85, 3.98], [7.26, 8.64, 2.68], [2.82, 8.19, 1.75], [5.4, 6.93, 8.98], [6.4, 10.16, 9.73], [6.7, 1.28, 0.14], [5.71, 6.61, 0.91], [5.13, 8.73, 5.15], [2.44, 6.67, 7.44], [1.81, 10.06, 0.35], [0.26, 2.3, 6.31], [7.38, 6.57, 4.77], [2.0, 8.28, 4.87], [5.7, 1.42, 7.69], [9.83, 3.39, 3.77], [3.06, 11.08, 5.81], [4.79, 1.53, 4.82], [9.58, 2.2, 0.8]], "La": [[0.75, 4.21, 1.76], [2.8, 5.88, 10.64], [3.5, 9.65, 8.46], [11.17, 9.77, 6.63], [9.16, 10.32, 0.34], [8.92, 6.05, 1.09], [3.21, 2.44, 0.15], [8.01, 8.03, 7.61], [7.15, 4.34, 9.78], [6.56, 3.29, 2.72], [10.82, 4.22, 9.57], [10.91, 5.88, 6.13], [3.82, 5.65, 3.88], [10.53, 8.54, 3.05], [11.0, 7.67, 9.86], [1.09, 0.25, 3.18], [8.71, 0.82, 8.35], [3.25, 3.5, 7.37], [8.32, 0.16, 4.67], [0.77, 0.88, 9.3], [5.01, 10.98, 2.26], [7.49, 3.87, 6.39]], "O": [[7.03, 1.93, 9.85], [8.84, 3.53, 8.25], [2.56, 11.17, 10.48], [1.14, 5.99, 8.45], [2.1, 8.32, 0.05], [3.71, 7.08, 8.56], [3.72, 7.8, 4.67], [5.29, 6.18, 10.54], [0.91, 2.99, 7.8], [4.41, 9.91, 6.23], [6.16, 1.11, 3.85], [2.95, 9.99, 1.78], [11.24, 9.98, 9.28], [7.18, 1.36, 6.69], [9.09, 6.13, 9.95], [8.7, 10.07, 6.54], [0.45, 5.74, 0.01], [0.21, 7.74, 5.02], [10.62, 0.94, 6.97], [8.25, 2.81, 4.24], [6.85, 7.9, 1.15], [0.87, 2.77, 10.97], [6.58, 6.0, 8.14], [5.78, 8.64, 9.14], [2.01, 8.22, 6.8], [2.16, 11.16, 7.39], [3.1, 4.51, 1.17], [1.71, 7.8, 3.02], [4.18, 7.09, 1.68], [10.26, 7.69, 7.58], [4.24, 3.14, 4.36], [10.56, 3.46, 5.39], [6.66, 5.13, 1.23], [10.48, 10.57, 4.25], [9.32, 3.83, 0.22], [9.91, 1.14, 10.63], [5.35, 1.89, 1.09], [8.34, 10.0, 2.56], [5.44, 0.01, 8.72], [1.63, 1.92, 5.23], [2.22, 2.14, 2.4], [0.31, 10.44, 1.2], [10.44, 2.29, 2.44], [8.59, 5.99, 5.92], [8.12, 10.0, 9.44], [2.89, 5.49, 6.25], [8.23, 7.4, 3.47], [6.32, 5.22, 4.34], [3.6, 0.43, 4.16], [4.33, 1.31, 6.5], [6.47, 7.77, 5.72], [1.82, 10.05, 4.94], [10.0, 4.97, 3.01], [1.85, 4.47, 3.86], [5.89, 9.29, 3.61], [3.33, 3.83, 9.59], [5.63, 3.2, 7.83], [9.94, 8.15, 0.75], [6.38, 10.79, 0.12], [8.0, 1.56, 1.3]]}}, "density": {"method": "The volume that VASP's r²SCAN+rVV10 gave after the learned potential's quench.", "known_error": "It was 4% from the measured density (root mean square) in 45 oxide glasses and dense films.", "g_per_cm3": 5.23}, "thermal_conductivity": {"method": "Calculated by the harmonic theory of Allen and Feldman, in r²SCAN+rVV10 without spin, by our plane-wave PAW DFT code. That relaxed the cell's atoms again at its volume, to 0.003 eV/Å, and found its force constants by perturbation theory, at 500 eV and Γ. They were interpolated to 4×4×4 wavevectors, with the long-ranged forces of the Born charges. A mode's diffusivity sums its couplings to the others by the heat flux, and we gave that sum's delta function a Gaussian's standard deviation of 1.1 meV, which is four spacings of the lower half of the modes. The modes have Bose–Einstein statistics, and the structure is frozen at every temperature. Anharmonicity, the long free paths of sound waves, any electrons' heat and a film's interfaces are left out.", "known_error": "It usually reads low, and it failed its check on films. For about 55 bulk oxide glasses at room temperature, it gave a median 0.8 of the measured value, and 0.65 to 1.1 for eight in ten. About a quarter of those were measured as diffusivities, which we multiplied by our own heat capacities. For 19 oxide and nitride films the median was 0.8 too, but that range was 0.5 to 1.6, and it predicted the changes between one laboratory's films no better than assuming none. In–Zn and In–Ga–Zn oxides read 0.45 to 0.75, and no oxide of Hf or Zr could be checked. Other temperatures are nearly unchecked, and the cold values can be much lower still, as Si₃N₄'s was at 100 K.", "at_300_k_w_per_m_k": 0.806, "along_x_y_and_z_at_300_k_w_per_m_k": [0.783, 0.802, 0.831], "by_temperature_w_per_m_k": {"100 K": 0.409, "150 K": 0.568, "200 K": 0.678, "250 K": 0.753, "300 K": 0.806, "400 K": 0.869, "500 K": 0.905, "600 K": 0.926}}, "dielectric_response": {"method": "Perturbation theory in r²SCAN+rVV10 by our DFT code, on a shifted 2×2×2 mesh, with the ions' part from the harmonic modes at Γ. One soft mode can dominate that part in a cell.", "known_error": "These weren't themselves checked against measurements. In 356 oxide cells both constants were a median 2% above those of a method in VASP, whose static constant erred by about 25% against measured oxides. That one was 1.6 to 1.8 times too high for five of nine films with much La or Zr, and only 0.4 to 0.6 of the four highest measured constants, those of Nb₂O₅, SrTa₂O₆, LaLuO₃ and a bismuth borate.", "electronic_dielectric_constant": 3.71, "static_dielectric_constant": 19.9, "mean_born_charges_e": {"Al": 2.68, "La": 3.99, "O": -2.27}}, "run_times": ["r²SCAN+rVV10 relaxation, perturbation theory with a field and Allen–Feldman sums in our DFT code (100 atoms): 499 s on 16 vCPUs (AMD EPYC)."]}